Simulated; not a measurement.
{"formula": "Ba3CaTiWO9", "space_group": "P6_3mc", "property": "large polarons", "method": {"name": "r²SCAN, by Fröhlich's model and Feynman's solution of it, from the band masses, the Born charges and the vibrations at Γ", "program": "dft", "known_error": "In our tests on six simple semiconductors and halides, the electrons' coupling lay within 20% of the value that follows from measurements in five (listed by Devreese, arXiv:cond-mat/0004497) and was half of it in CuCl (whose measured phonon we took from memory), and holes, edges of d or f bands and compounds of Pb, Bi or Po weren't tested."}, "notes": ["Spin–orbit coupling is left out. Where an edge is made of the levels of W, other than s levels, it can change that carrier's mass severalfold, and the other values change with the mass.", "Masses are in electron masses, at the polar phonons' energy from each band edge, and α is the Fröhlich coupling. The model leaves out short-range forces, which can trap a carrier whatever its α.", "The remaining notes are on the crystal's structure and ground state.", "In a wide-gap oxide of Ti, V, Nb, Ta, Mo or W, the gap in r²SCAN is typically 0 to 15% below the measured edge of absorption, by our tests."], "caution": "Some of these results are doubtful; see the notes after them.", "structure": {"cell": {"a": 5.927, "c": 14.751}, "sites": [["Ba", "2a", 0, 0, 0], ["Ba", "2b", "1/3", "2/3", 0.1365], ["Ba", "2b", "1/3", "2/3", 0.8444], ["Ca", "2a", 0, 0, 0.2436], ["Ti", "2b", "1/3", "2/3", 0.5977], ["W", "2b", "1/3", "2/3", 0.4038], ["O", "6c", 0.1749, 0.8251, 0.6527], ["O", "6c", 0.1781, 0.8219, 0.3379], ["O", "6c", 0.4817, 0.5183, 0.4902]], "relaxed_in": "r²SCAN", "starting_structure": "a calculated one from the Materials Project"}, "values": {"electron_frohlich_coupling": null, "electron_polaron_binding_meV": null, "electron_polaron_mass_m_e": null, "hole_frohlich_coupling": null, "hole_polaron_binding_meV": null, "hole_polaron_mass_m_e": null, "mean_longitudinal_polar_phonon_meV": null}, "ground_state": {"method": "r²SCAN", "program": "dft", "energy_above_hull_meV_per_atom": 20, "magnetic_order": "none"}, "notes_on_the_results": {"notes": ["A vibration at Γ is imaginary, at 75i cm⁻¹, so the crystal would distort. That vibration's kinetic energy is 100% O.", "ε∞ is 4.05. What follows is for the undistorted crystal, and leaves out any vibration that stays imaginary with the long wave's own field. By the others, 1/ε∞ − 1/ε₀, as a mean over directions, is 0.213. The longitudinal polar modes that screen most lie between 18 and 100 meV. One mean stands for them only roughly. Of all this, only ε∞ counts as a value.", "Electrons, at Γ: the conductivity mass is 1.5, and α uses ⟨√m⟩² = 1.5. Summed over the polar modes, α is 4.52, and with a mean phonon of 50 meV the length √(ħ/2mω) is 7.3 Å. The polaron is bound by 239 meV, and its mass is 4.5. Another valley at M, 0.06 eV further from the gap, is left out. None of these numbers for the electrons counts as a value, since the crystal would distort.", "Holes, at Γ: the conductivity mass is 2.0, and α uses ⟨√m⟩² = 3.0. Summed over the polar modes, α is 6.55, and with a mean phonon of 49 meV the length √(ħ/2mω) is 5.0 Å. The polaron is bound by 368 meV, and its mass is 15. By direction and band, the masses run from about 2.2 to 13 or more, so one mass stands for them only roughly. The polaron's binding and mass are unsure, since so strongly coupled a carrier may well trap itself and hop, which a large polaron's model doesn't describe. None of these numbers for the holes counts as a value, since the crystal would distort, and since their band is so far from a parabola that the fitted conductivity mass may be far too light."]}, "run_times": {"this_property": ["r²SCAN DFPT Γ-point phonons, permittivity and Born charges with their ground state (30 atoms, 32 k-points, further k-points of its own for the field's response): 2.1 min on 16 vCPUs (AMD EPYC).", "r²SCAN single point with band energies, 4 runs (30 atoms, 32 k-points): from 9 s (bands at 15 k-points) to 45 s (bands at 42 k-points) on 16 vCPUs, summing to 78 s.", "Together these used 54 vCPU-minutes."]}}